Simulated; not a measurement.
{"formula": "Sc4P3", "space_group": "R-3m", "property": "orbital make-up of the electronic states", "method": {"name": "r²SCAN, with Löwdin's projections of the states", "program": "our DFT code", "known_error": "In our tests on 61 crystals, our DFT code and VASP agreed within 0.05 eV on a centre and 1 point on a share nine times in ten, but another choice of orbitals often changes a share by 10 to 60% of itself, and typically moves a centre by 0.1 eV, or by 0.3 for an early metal's d and 0.7 for a metal's p."}, "notes": ["Our DFT code projects the states on free atoms' orbitals, made orthogonal by Löwdin's method, and our own script averages over energy, so counts and shares are approximate.", "A shell's centre is the mean energy of the middle 80% of its filled states, over all its element's atoms, and its marks are the means around their 10% and 90% points. Its count includes its share of the bonds, so a formally empty shell has one too.", "Energies are from the Fermi level, and states are counted down to −17 eV. A shell may have gaps between its marks, so its centre is a mean and needn't be a level. Weight in a distant band can pull a mark far out, and the centre too.", "Densities of states are of both spins, and are converged to about 5%, except beside narrow peaks and in dips. Those at the Fermi level are averaged over about 0.1 eV, so beside a steep edge they take in its tail.", "The rest of the states lies in shells that aren't named, such as most elements' outer s, or in no orbital, as between the atoms. Most metals' empty p shells aren't projected on, so their neighbours' counts and shares take in part of that weight.", "The d shell of Sc is wide enough to take in part of the neighbours' states, so its weight in the filled states and at the Fermi level can be too high.", "The remaining notes are on the crystal's structure and ground state.", "Another structure of this formula, one from OQMD in space group I-43d, lies 29 meV per atom below the crystal."], "structure": {"cell": {"a": 3.752, "c": 34.983}, "sites": [["Sc", "6c", 0, 0, 0.1267], ["Sc", "6c", 0, 0, 0.3756], ["P", "3a", 0, 0, 0], ["P", "6c", 0, 0, 0.2455]], "relaxed_in": "r²SCAN", "starting_structure": "a calculated one from the Alexandria database"}, "values": {"filled_shells": {"Sc 3d": {"electrons_per_atom": 1.8, "centre_eV": -2.49, "lower_mark_eV": null, "upper_mark_eV": -0.5}, "P 3p": {"electrons_per_atom": 4.1, "centre_eV": -3.22, "lower_mark_eV": -4.6, "upper_mark_eV": -2.0}}, "states_at_the_fermi_level_per_eV_per_atom": 0.31, "mean_states_per_eV_per_atom_in_ranges_from_the_fermi_level": {"−1.5 to 0 eV": 0.31, "−0.3 to 0 eV": 0.23, "0 to 0.3 eV": 0.51, "0 to 1.5 eV": 0.64}, "shares_at_the_fermi_level_percent": {"Sc 3d": 87, "P 3p": 4, "the rest": 9}, "states_at_the_fermi_level_per_eV_per_atom_of_its_element": {"Sc 3d": 0.47, "P 3p": 0.031}}, "ground_state": {"method": "r²SCAN", "program": "our DFT code", "energy_above_hull_meV_per_atom": 72, "magnetic_order": "none"}, "notes_on_the_results": {"notes": ["Part of Sc 3d lies far down, among the s bands, which pull its lower mark down to −7.0 eV, so that isn't given as a value.", "Within 1.5 eV of the Fermi level the density of states, per eV and atom and averaged over about 0.1 eV, is highest (0.97) at +0.70 eV. It stays above half of that from +0.12 to +0.93 eV. Within 1.5 eV of the Fermi level it is lowest (0.086) at −1.20 eV."]}, "run_times": {"this_property": ["Our DFT code, r²SCAN single point with density of states (7 atoms, 11×11×11 k-mesh, 20×20×20 k-mesh for the density of states): 27 s on 16 vCPUs (AMD EPYC)."]}}